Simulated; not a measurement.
{"formula": "La2Ni2Ge", "space_group": "Immm", "property": "optical response and colour of a metal", "method": {"name": "r²SCAN", "program": "dft", "known_error": "In our tests on 21 metals, its reflectance near 633 nm missed the measured one by 4 percentage points in the median, but by 19 to 28 in copper, TiN and AuAl₂, and in an earlier test by 38 in VN."}, "notes": ["The spectrum is that of independent particles, without local fields or spin–orbit coupling. The free electrons' damping isn't calculated, but taken as 0.1 eV. The transitions between bands are smeared by 0.1 eV, and their lifetimes, which would smooth peaks and dips, are left out.", "A reflectance is a flat surface's at normal incidence, and the colour is that of its mirror reflection in daylight. They and ε are means over polarisations. The film is free-standing and has that mean ε, and the sunlight is AM1.5G. The sphere is far smaller than the wavelength, and a value for a range is a mean over photon energy.", "r²SCAN misplaces the f levels of La, so the transitions from or to them are unreliable.", "The lowest plasmon is taken as the first energy at which ε₁ rises through zero with an ε₂ under 2, or under 5 if that zero is sharp. The strongest peak of energy loss can lie far higher. Over 8 eV ε₁ often grazes zero, so the plasmon can be many eV wide, and another zero could have counted. Its energy hasn't been tested against measurement."], "structure": {"cell": {"a": 4.352, "b": 5.407, "c": 8.584}, "sites": [["La", "4i", 0, 0, 0.2986], ["Ni", "4g", 0, 0.2602, 0], ["Ge", "2b", 0, 0.5, 0.5]], "relaxed_in": "r²SCAN", "starting_structure": "a calculated one from the Alexandria database"}, "values": {"unscreened_plasma_energy_of_free_electrons_eV": 2.56, "least_unscreened_plasma_energy_over_polarisations_eV": 2.37, "polarisation_of_plasmon_and_onset": "along a", "lowest_plasmon_eV": 12.7, "interband_onset_eV": null, "reflectance_percent": {"450 nm": 53, "550 nm": 53, "633 nm": 52, "650 nm": 53}, "permittivity_at_633_nm": {"ε1": 4.4, "ε2": 22}, "interband_ε2": {"0.5 eV": 44, "0.75 eV": 38, "1 eV": 31, "1.25 eV": 31, "1.5 eV": 27, "2 eV": 21, "3 eV": 16, "5 eV": 7.4}, "colour_CIELAB": {"L*": 78, "a*": -1, "b*": -1, "C*": 1}, "sunlight_absorbed_by_an_opaque_piece_percent": 45, "daylight_through_a_10_nm_film_percent": 20, "width_of_hyperbolic_range_eV": 0.0, "absorption_of_a_small_sphere_in_water_um2_per_um3": {"400 to 700 nm": 13, "700 to 1350 nm": 4.4}, "mean_interband_ε2_from_800_to_2500_nm": 34}, "ground_state": {"method": "r²SCAN", "program": "dft", "energy_above_hull_meV_per_atom": 54, "magnetic_order": "none"}, "notes_on_the_results": {"notes": ["The free electrons' plasma energy is 2.56 eV (2.9 along a, 2.4 along b and 2.4 along c). The plasmon is given for light polarised along a, where the crystal conducts best. That polarisation's ε₁ first rises through zero at 0.53 eV, but with an ε₂ of 55 that is too damped to count as a plasmon. The lowest zero that is sharp, or has little loss, is the plasmon at 12.70 eV.", "For light polarised along a, the ε₂ of the transitions between bands is already over 1 at 0.3 eV, the lowest energy that is looked at, so no onset is given. A clear window, in which it stays under 1 just above the plasmon, is looked for only where the plasmon lies under 5 eV.", "At 633 nm, depending on the polarisation, it reflects 50% along a, 55% along b and 52% along c, a contrast of 5 points.", "The absorption of a small sphere of it in water has no strong, clear peak between 0.5 and 5 eV, but rises to 75 μm² per μm³ by 5 eV. The sphere's plasmon needs ε₁ near −3.5 and a small ε₂.", "From 2.37 eV to 2.91 eV, ε₁ is negative for one polarisation and positive for another, and that is the widest of several such stretches. But to count as hyperbolic it has to be larger in size than ε₂ in both, and no such range is 0.05 eV wide. Within that stretch it comes nearest at 2.48 eV, where ε is 2.2 + 18i along a, −3.2 + 24i along b and 1.9 + 22i along c."]}, "run_times": {"this_property": ["r²SCAN single point with independent-particle optics (5 atoms, 600 k-points, 101 bands, k·p interpolation between the k-points): 74 s on 4 vCPUs (AMD EPYC)."]}}